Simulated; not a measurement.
{"formula": "BiNi2BP2O10", "space_group": "P2_1/m", "property": "lattice thermal conductivity", "of": {"temperature_K": 600}, "method": {"name": "the phonons' Boltzmann equation with three-phonon, four-phonon and isotope scattering but none by spins, and wave-like tunnelling between branches, on forces from r²SCAN+U", "program": "The DFT code, phono3py 4.13 and FourPhonon 1.3, with our own scripts for the force constants", "known_error": "In our test of r²SCAN near 300 K on 7 crystals with such strongly damped phonons, it was typically a factor of 1.4 from the measured value, and mostly too low. None of those was a metal or a magnet, or held hydrogen."}, "notes": ["The conductivity is a mean over directions, for the perfect lattice as it is at 0 K, whether or not that survives to this temperature.", "The force constants were fitted to the forces in 70 randomly displaced supercells, with Born charges found by perturbation theory with PBEsol+U, on the crystal as relaxed in that, with a U of 6.2 eV on Ni.", "The forces are those of the antiferromagnetic state that was calculated, at 0 K. Heat that the spins carry is left out, and so is their scattering of phonons. That scattering would lower the lattice's part, above all where the spins are disordered. In our test at 300 K, MnF₂, MnO and MnTe, and NiO and Fe₂O₃ with a U, came out at 0.7 to 1.4 times their measured conductivities, but Cr₂O₃ at 3.4 times.", "The strongest bonds set the cubic forces' share, which says little of a loosely held atom.", "The carriers' medians are weighted by the heat that each mode carries, and that of the free path needn't be the product of the other two. These medians follow whichever modes still carry the heat, so more scattering can raise them.", "Branches are counted from the lowest at each wavevector.", "The phonons' mesh has 147 wavevectors, and a listed mode's share of the heat is that of all its equivalent wavevectors together. The modes nearest Γ also stand for the longer waves that the mesh misses, so their shares, and those of the lowest frequencies, depend on the mesh.", "Tunnelling between branches is in the conductivity, and is left out of the shares of the heat and of the medians.", "The grains' walls are taken to scatter every phonon. The values by axis within one grain have the bulk crystal's tunnelling.", "The heat capacity and the diffusivity too are the vibrations' alone.", "Wavevectors q are in the reciprocal axes of the conventional cell.", "The vibrations are calculated without spin–orbit coupling, which can shift them with such heavy atoms.", "The remaining notes are on the crystal's structure and ground state.", "In our tests on oxides of divalent Mn or Ni, the gap in r²SCAN with a U was mostly too narrow, by up to 1.8 eV.", "r²SCAN+U can choose the wrong magnetic order, or give one to a crystal that really has none."], "caution": "Some of these results are doubtful; see the notes after them.", "structure": {"cell": {"a": 5.052, "b": 11.262, "c": 6.335, "beta": 107.1}, "sites": [["Bi", "2e", 0.2489, 0.25, 0.0566], ["Ni", "4f", 0.1509, 0.6058, 0.6648], ["B", "2e", 0.4377, 0.25, 0.512], ["P", "4f", 0.2937, 0.5645, 0.2144], ["O", "2e", 0.1513, 0.25, 0.3639], ["O", "2e", 0.6258, 0.25, 0.3743], ["O", "4f", 0.0833, 0.5492, 0.3451], ["O", "4f", 0.1463, 0.6253, 0.9922], ["O", "4f", 0.4303, 0.0518, 0.1815], ["O", "4f", 0.4658, 0.1446, 0.6542]], "relaxed_in": "r²SCAN+U (U = 2.4 eV on Ni)", "starting_structure": "a measured one from the Crystallography Open Database"}, "values": {"conductivity_W_per_m_K": 1.9, "conductivity_by_axis_W_per_m_K": {"a": 2.0, "b": 1.6, "c": 2.0}, "principal_conductivities_W_per_m_K": [1.6, 1.9, 2.1], "isotopically_pure_conductivity_W_per_m_K": 1.9, "conductivity_in_100_nm_grains_W_per_m_K": 1.6, "conductivity_by_axis_within_one_100_nm_grain_W_per_m_K": {"a": 1.5, "b": 1.5, "c": 1.7}, "frequency_below_which_heat_is_carried_in_100_nm_grains_cm-1": {"50%": 63, "90%": 363}, "percent_of_heat_by_the_lowest_three_branches_in_100_nm_grains": 59, "lattice_thermal_diffusivity_mm2_per_s": 0.57, "isochoric_heat_capacity_MJ_per_m3_K": 3.32, "heat_carriers": {"median_free_path_nm": 14, "median_speed_km_per_s": 3.0, "median_lifetime_ps": 4.7, "percent_of_heat_capacity_that_carries_half_the_heat": 0.33}, "frequency_below_which_heat_is_carried_cm-1": {"50%": 52, "90%": 285}, "percent_of_heat_by_frequency_cm-1": {"0 to 100": 74, "100 to 200": 11, "200 to 300": 5, "300 to 400": 3, "400 to 500": 1, "500 to 600": 1, "over 600": 4}, "percent_of_heat_by_branch": {"1": 18, "2": 35, "3": 15, "4": 3, "5": 2, "6": 1, "7 to 96": 26}, "modes_that_carry_the_most_heat": [{"branch": 2, "at": "q = (1/7, 0, 0)", "equivalent_wavevectors": 2, "frequency_cm-1": 37, "speed_km_per_s": 3.5, "lifetime_ps": 42, "percent_of_heat": 12.5}, {"branch": 2, "at": "q = (0, 0, 1/7)", "equivalent_wavevectors": 2, "frequency_cm-1": 28, "speed_km_per_s": 3.5, "lifetime_ps": 26, "percent_of_heat": 5.9}, {"branch": 3, "at": "q = (1/7, 0, −1/7)", "equivalent_wavevectors": 2, "frequency_cm-1": 63, "speed_km_per_s": 4.8, "lifetime_ps": 8.5, "percent_of_heat": 4.6}, {"branch": 2, "at": "q = (1/7, 1/3, 0)", "equivalent_wavevectors": 4, "frequency_cm-1": 46, "speed_km_per_s": 3.2, "lifetime_ps": 10, "percent_of_heat": 4.4}, {"branch": 3, "at": "q = (0, 0, 1/7)", "equivalent_wavevectors": 2, "frequency_cm-1": 48, "speed_km_per_s": 5.6, "lifetime_ps": 7.4, "percent_of_heat": 4.3}, {"branch": 1, "at": "q = (0, 0, 1/7)", "equivalent_wavevectors": 2, "frequency_cm-1": 28, "speed_km_per_s": 3.5, "lifetime_ps": 18, "percent_of_heat": 4.0}, {"branch": 3, "at": "q = (1/7, 0, 0)", "equivalent_wavevectors": 2, "frequency_cm-1": 55, "speed_km_per_s": 4.7, "lifetime_ps": 4.7, "percent_of_heat": 2.5}, {"branch": 2, "at": "q = (0, 1/3, 1/7)", "equivalent_wavevectors": 4, "frequency_cm-1": 44, "speed_km_per_s": 3.2, "lifetime_ps": 5.7, "percent_of_heat": 2.5}], "heat_capacity_weighted_anharmonic_linewidth_percent_of_frequency": 4.6, "cubic_forces_at_classical_thermal_displacements_percent_of_harmonic": 18, "four_phonon_percent_of_heat_carrying_phonons_scattering": 13, "tunnelling_percent_of_conductivity": 32}, "ground_state": {"method": "r²SCAN+U", "program": "dft", "energy_above_hull_meV_per_atom": 0, "magnetic_order": "antiferromagnetic"}, "notes_on_the_results": {"notes": ["The direction of the lowest principal value lies along b.", "The conductivity would be 12% higher without four-phonon scattering, and unchanged in the relaxation-time approximation.", "Our own correction for the longest sound waves, which phono3py's mesh samples poorly, gives 14% of the conductivity.", "Tunnelling isn't calculated again for the mean values without four-phonon scattering, with one isotope of each element and in grains, but is held at 0.60 W/(m K).", "By the fitted force constants, the lowest optical mode at Γ is 73 cm⁻¹, with 42% of its kinetic energy on Bi, 25% on O and 24% on Ni; and the lowest mode of the waves that double the cell, at q = (0, 1/2, 0), is 45 cm⁻¹, with 40% of its kinetic energy on Bi, 27% on O, 21% on Ni and 11% on P.", "At 600 K its phonons are strongly damped. Heat then also shifts their frequencies, which is left out, and can change the value by a third or more.", "A separate calculation of its harmonic spectrum, by frozen waves, found no imaginary mode at its own wavevectors."]}, "run_times": {"this_property": ["Drawing of randomly displaced supercells: 4 s on 4 vCPUs (Intel Xeon).", "r²SCAN+U single point, 74 runs (spin-polarised): from 22 s (96 atoms, 2 k-points) to 2.6 min (160 atoms, 4 k-points) on 16 vCPUs (AMD EPYC), summing to 61 min.", "PBEsol+U single point (32 atoms, 24 k-points, spin-polarised): 46 s on 4 vCPUs (AMD EPYC).", "PBEsol+U single point (32 atoms, 126 k-points, spin-polarised): 49 s on 16 vCPUs (AMD EPYC).", "PBEsol+U relaxation (32 atoms, 24 k-points, spin-polarised, 6 steps): 34 s on 16 vCPUs (AMD EPYC).", "PBEsol+U single point with band energies, 3 runs (32 atoms, 126 k-points, spin-polarised): from 47 s (bands at 20 k-points) to 1.7 min (bands at 31 k-points) on 16 vCPUs (AMD EPYC), summing to 3.9 min.", "PBEsol+U DFPT permittivity and Born charges with their ground state (32 atoms, 24 k-points, 192-point k-mesh for the field's response in a reduced basis, spin-polarised): 9.4 min on 16 vCPUs (AMD EPYC).", "phono3py and FourPhonon, phonon Boltzmann transport with three-phonon scattering and randomly sampled four-phonon processes, after a fit of force constants to given forces (32 atoms, 147 three-phonon q-points): 8.5 min on 16 vCPUs (Intel Xeon).", "Together these used 22 vCPU-hours."]}}